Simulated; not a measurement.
{"formula": "ScNiGa2", "space_group": "Cmcm", "property": "vacancy", "of": {"defect": "Sc vacancy", "charge": 0}, "method": {"name": "r²SCAN supercell, relaxed in a fixed cell", "program": "dft", "known_error": "In 25 pure metals the vacancy's energy was 0.3 eV from the measured one on average and up to 1.1 eV off; no alloy or metallic compound was checked, and of magnetic compounds only two oxides, whose O vacancies were 0.3 and 0.9 eV too high."}, "notes": ["It is in a supercell of 48 atoms that repeats every 9.5 Å.", "In the compound the chemical potential of Sc is at most its element's, and wherever it is lower, the vacancy costs less by as much."], "structure": {"cell": {"a": 4.007, "b": 9.518, "c": 6.415}, "sites": [["Sc", "4c", 0, 0.0749, 0.25], ["Ni", "4c", 0, 0.7931, 0.25], ["Ga", "8f", 0, 0.3619, 0.0504]], "relaxed_in": "r²SCAN", "starting_structure": "a measured one from the Crystallography Open Database"}, "values": {"formation_energy_with_its_atom_put_in_its_element_eV": 3.35, "the_same_with_no_atom_moved_eV": 3.57, "element_as": "hcp Sc (space group P6_3/mmc, ferromagnetic in r²SCAN, unlike the real metal; the moments lower that metal by about 40 meV per Sc atom)", "change_of_net_moment_muB": 0.0}, "ground_state": {"method": "r²SCAN", "program": "dft", "energy_above_hull_meV_per_atom": 0, "magnetic_order": "none"}, "notes_on_the_results": {"notes": ["Relaxing moves the nearest atoms: 3 Ni by 0.05 Å outwards; 10 Ga by between 0.15 Å inwards and 0.01 Å outwards.", "A learned potential (PET-OMat) gave DFT its first guess, and found no other low minimum by pushing the atoms around this vacancy."]}, "run_times": {"this_property": ["The learned potential PET-OMat, relaxations of a supercell with a vacancy (47 atoms, 1 defect position): 21 s on 16 vCPUs (AMD EPYC).", "r²SCAN relaxation in a fixed cell, 2 runs (3×3×3 k-mesh): 60 s (47 atoms, 4 steps) and 80 s (48 atoms, 5 steps) on 4 vCPUs.", "r²SCAN single point, 6 runs: from 12 s (8 atoms, 162 k-points) to 6.8 min (47 atoms, 6×6×6 k-mesh) on 4 vCPUs, summing to 16 min.", "Together these used 78 vCPU-minutes.", "Its runs, timed or not, include those on the perfect crystal, but not any shared ones behind its element's energy."]}}